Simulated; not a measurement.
{"formula": "Cs2CuAmCl6", "space_group": "Fm-3m", "property": "magnetic ground state among collinear orders", "method": {"name": "r²SCAN+rVV10", "program": "dft", "known_error": "On compounds of Ce, Yb and the actinides in our tests, it told rightly whether a magnet has a net moment or is an antiferromagnet in 29 of 41, and gave moments to 30 of 43 that have no magnetic order."}, "notes": ["The moments are spins alone, and a site's is that within a sphere whose radius is about 0.4 of its atom's shortest bond.", "The values with spin–orbit coupling rest on a further run, with no atom moved and the spins started along c. All the others leave it out.", "The polarisation is averaged over about 0.1 eV.", "Nearly all the compounds of Am from which the hull is built are copies of like elements' compounds, so a missing competing phase is likelier than usual.", "r²SCAN binds monovalent Cu in halides too weakly against divalent Cu and the metal, by 0.3 to 0.5 eV for each Cu atom in our tests against measurement. So it makes the real CuCl, CuBr and CuI unstable, and halides with less Cu too stable.", "A partly filled 5f shell has several states in r²SCAN, and a calculation can end in one that is up to 0.1 eV per atom above the lowest, with another gap and another ranking of the magnetic orders. In our tests against measurement, r²SCAN bound trivalent americium too weakly, by about 0.8 eV for each Am atom, and tetravalent by 0.4. So it can make americium divalent where it really isn't.", "The moments on americium are the spins alone, without the orbital moment. In trivalent americium, the usual kind, the orbital moment cancels the spin, so americium may really have no moment.", "Without a U, r²SCAN+rVV10 can turn an insulating oxide or halide with moments into a metal.", "r²SCAN+rVV10 can give a metal moments that are too large, or that the real one lacks, and can choose the wrong order."], "caution": "Some of these results are doubtful; see the notes after them.", "structure": {"cell": {"a": 10.426}, "sites": [["Cs", "8c", 0.25, 0.25, 0.25], ["Cu", "4a", 0, 0, 0], ["Am", "4b", 0.5, 0.5, 0.5], ["Cl", "24e", 0.2391, 0, 0]], "relaxed_in": "r²SCAN+rVV10", "starting_structure": "a guess, made by putting other elements into another crystal's structure, with its cell estimated from like compounds, by learned potentials and a fit to DFT's volumes"}, "values": {"magnetic_order": "ferromagnetic", "kind_of_order_is_decided_in_this_method": true, "net_moment_μB_per_formula_unit": 6.0, "magnetisation_T": 0.25, "site_moments_μB": {"Cu": -0.21, "Am": 5.94}, "spin_polarisation_at_fermi_level_percent": 100, "whole_band_gap_of_the_insulating_spin_eV": 3.76, "with_spin_orbit": {"sizes_of_spin_moments_μB": {"Cu": 0.17, "Am": 5.72}, "net_spin_moment_μB_per_formula_unit": 5.84}, "without_it_on_the_same_k_points": {"sizes_of_spin_moments_μB": {"Cu": 0.21, "Am": 5.94}, "net_spin_moment_μB_per_formula_unit": 6.0}, "list_of_orders_from_another_structure_or_filling": [{"order": "parallel spins", "energy_meV_per_magnetic_atom": 0}, {"order": "spins opposed in 2/3 of the Am–Am pairs at 7.35 Å", "energy_meV_per_magnetic_atom": 14.8}, {"order": "spins opposed in 1/3 of the Am–Am pairs at 7.35 Å", "energy_meV_per_magnetic_atom": 25}, {"order": "spins opposed in all of the Am–Am pairs at 7.35 Å", "energy_meV_per_magnetic_atom": 86}]}, "ground_state": {"method": "r²SCAN+rVV10", "program": "dft", "energy_above_hull_meV_per_atom": 11}, "notes_on_the_results": {"notes": ["By their coarse meshes of k-points, the list's energies can be several meV off.", "The runs in the list of orders had another structure, spin state or filling of the orbitals than the ground state, so their energies don't measure the coupling of its spins.", "The pairs that Cl bridges at over 140° are Am–Cl–Cu at 5.21 Å (180°), all opposed.", "This is the lowest state found from 12 collinear starts. The list's distances and energies, per Am, are from rougher runs with fewer k-points, on one structure close to the final one. With the two compared states relaxed and with the full k-points, the best other state lies 8.6 meV per Am higher.", "Parallel spins gain 20 meV per Am on leaving the crystal's symmetry, under which the electrons share a degenerate level's orbitals equally. That comes from filling some of those orbitals rather than others, together with the distortion, and mostly from the filling if the atoms hardly move.", "Spin–orbit coupling, which the search of orders leaves out, splits an f shell's levels by itself, so the real crystal may gain nothing by distorting.", "A distortion to a lower symmetry strains the crystal by up to 0.7% and shifts atoms by up to 0.02 Å, which is averaged out in the structure that is given.", "It is a half-metal, with its gap in the minority spin. r²SCAN puts the filled 5f levels of americium too high and the empty ones too low, which can close a gap, and then makes its magnetic order and spin polarisation unreliable."]}}